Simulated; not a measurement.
{"formula": "Cs2NpCl4F2", "space_group": "I4/mmm", "property": "Bader charges", "method": {"name": "r²SCAN+U (U = 1 eV on Np), with Bader's analysis of the density", "program": "our DFT code", "known_error": "In our tests on over 100 crystals, our DFT code's and VASP's mean charges of an element differed by 0.01 e in the median, and by about 0.3 e at most, in perchlorates, where our DFT code's match a calculation with all the electrons."}, "notes": ["A Bader charge is not an oxidation state: in a salt it's usually smaller, and in an alloy it also counts how the atoms share the space.", "Our own script averages the atoms' charges, and gives any maximum of the density on a bond between two like atoms of a non-metal or metalloid to those atoms.", "The values leave out spin–orbit coupling.", "The remaining notes are on the crystal's structure and ground state.", "The ground state's moments on neptunium are the spins alone, without the orbital moments that spin–orbit coupling brings. The real moments on neptunium, and their order, may be quite different, or they may vanish.", "With spin–orbit coupling a gap in r²SCAN+U is usually too narrow, so it needn't be nearer the real one than the gap without.", "r²SCAN+U can choose the wrong magnetic order, or give one to a crystal that really has none."], "caution": "The crystal's structure or ground state is in some doubt; see the notes after the results.", "values": {"mean_charges_e": {"Cs": 0.9, "Np": 2.5, "Cl": -0.72, "F": -0.71}, "mean_basin_volumes_Å3": {"Cs": 40.2, "Np": 17.6, "Cl": 35.6, "F": 20.8}}, "structure": {"cell": {"a": 7.624, "c": 9.949}, "sites": [["Cs", "4d", 0, 0.5, 0.25], ["Np", "2a", 0, 0, 0], ["Cl", "8h", 0.2463, 0.2463, 0], ["F", "4e", 0, 0, 0.2096]], "relaxed_in": "r²SCAN+U (U = 1 eV on Np)", "starting_structure": "a calculated one, made by putting other elements into a structure from the Materials Project or the Crystallography Open Database and relaxing it with the learned potential PET-OMat"}, "ground_state": {"method": "r²SCAN+U", "program": "our DFT code", "energy_above_hull_meV_per_atom": 38, "magnetic_order": "ferromagnetic", "kind_of_order_is_decided_in_this_method": false}, "notes_on_the_results": {"notes": ["The basins leave out 2% of the cell, where the density is under 0.001 electrons per bohr³.", "The remaining notes are on the crystal's structure and ground state.", "The magnetic order is undecided, since the lowest states are too close to rank with confidence. The spins lie 7.3 Å or more apart and hardly couple, so they would be paramagnetic at all but the lowest temperatures."]}, "run_times": {"this_property": ["Our DFT code, r²SCAN+U single point with Bader charges (9 atoms, 128 k-points, spin-polarised): 44 s on 4 vCPUs (Intel Xeon)."]}}